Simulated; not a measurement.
{"formula": "Ta5Nb2Ni6", "space_group": "R-3m", "property": "optical response and colour of a metal", "method": {"name": "r²SCAN", "program": "dft", "known_error": "In our tests on 21 metals, its reflectance near 633 nm missed the measured one by 4 percentage points in the median, but by 19 to 28 in copper, TiN and AuAl₂, and in an earlier test by 38 in VN."}, "notes": ["The spectrum is that of independent particles, without local fields or spin–orbit coupling. The free electrons' damping isn't calculated, but taken as 0.1 eV. The transitions between bands are smeared by 0.1 eV, and their lifetimes, which would smooth peaks and dips, are left out.", "A reflectance is a flat surface's at normal incidence, and the colour is that of its mirror reflection in daylight. They and ε are means over polarisations. The film is free-standing and has that mean ε, and the sunlight is AM1.5G. The sphere is far smaller than the wavelength, and a value for a range is a mean over photon energy.", "The lowest plasmon is taken as the first energy at which ε₁ rises through zero with an ε₂ under 2, or under 5 if that zero is sharp. The strongest peak of energy loss can lie far higher. Over 8 eV ε₁ often grazes zero, so the plasmon can be many eV wide, and another zero could have counted. Its energy hasn't been tested against measurement."], "values": {"unscreened_plasma_energy_of_free_electrons_eV": 2.71, "least_unscreened_plasma_energy_over_polarisations_eV": 2.59, "polarisation_of_plasmon_and_onset": "along c", "lowest_plasmon_eV": 20.75, "interband_onset_eV": null, "reflectance_percent": {"450 nm": 57, "550 nm": 55, "633 nm": 59, "650 nm": 60}, "permittivity_at_633_nm": {"ε1": -3.7, "ε2": 23}, "interband_ε2": {"0.5 eV": 124, "0.75 eV": 94, "1 eV": 57, "1.25 eV": 41, "1.5 eV": 33, "2 eV": 23, "3 eV": 18, "5 eV": 13}, "plasmonic_quality_−ε1/ε2_at_633_nm": 0.16, "colour_CIELAB": {"L*": 79, "a*": 3, "b*": -1, "C*": 3}, "sunlight_absorbed_by_an_opaque_piece_percent": 36, "daylight_through_a_10_nm_film_percent": 20, "width_of_hyperbolic_range_eV": 0.0, "absorption_of_a_small_sphere_in_water_um2_per_um3": {"400 to 700 nm": 12, "700 to 1350 nm": 3.9}, "mean_interband_ε2_from_800_to_2500_nm": 66}, "structure": {"cell": {"a": 4.892, "c": 26.84}, "sites": [["Ta", "3a", 0, 0, 0], ["Ta", "6c", 0, 0, 0.1645], ["Ta", "6c", 0, 0, 0.4506], ["Nb", "6c", 0, 0, 0.3454], ["Ni", "18h", 0.1639, 0.8361, 0.7454]], "relaxed_in": "r²SCAN", "starting_structure": "a guess, made by putting other elements into another crystal's structure, and relaxing or resizing it with learned potentials"}, "ground_state": {"method": "r²SCAN", "program": "dft", "energy_above_hull_meV_per_atom": 0, "magnetic_order": "none"}, "notes_on_the_results": {"notes": ["The free electrons' plasma energy is 2.71 eV (2.6 across c and 2.9 along c). The plasmon is given for light polarised along c, where the crystal conducts best. That polarisation's ε₁ first rises through zero at 2.12 eV, but with an ε₂ of 20 that is too damped to count as a plasmon. The lowest zero that is sharp, or has little loss, is the plasmon at 20.75 eV.", "For light polarised along c, the ε₂ of the transitions between bands is already over 1 at 0.3 eV, the lowest energy that is looked at, so no onset is given. A clear window, in which it stays under 1 just above the plasmon, is looked for only where the plasmon lies under 5 eV.", "At 633 nm, depending on the polarisation, it reflects 60% across c and 57% along c, a contrast of 4 points by the unrounded values.", "The absorption of a small sphere of it in water has no strong, clear peak between 0.5 and 5 eV, but rises to 42 μm² per μm³ by 5 eV. The sphere's plasmon needs ε₁ near −3.5 and a small ε₂.", "From 2.49 eV to 3.24 eV, ε₁ is negative for one polarisation and positive for another, and that is the widest of several such stretches. But to count as hyperbolic it has to be larger in size than ε₂ in both, and no such range is 0.05 eV wide. Within that stretch it comes nearest at 3.04 eV, where ε is −3.8 + 18i across c and 1.8 + 19i along c."]}, "run_times": {"this_property": ["r²SCAN single point with independent-particle optics (13 atoms, 392 k-points, 224 bands, k·p interpolation between the k-points): 3.0 min on 4 vCPUs (AMD EPYC)."]}}